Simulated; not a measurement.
{"formula": "ZrCo3Si2", "space_group": "P6/mmm", "property": "plasma frequency and Fermi velocity", "method": {"name": "r²SCAN", "program": "The DFT code and BoltzTraP2 26.3.1", "known_error": "In our tests on 28 metals, its plasma frequencies missed the measured ones by 13% in the median and were mostly too high, most of all in the magnets Fe and FeSn, at 1.7 and 2.6 times the measured."}, "notes": ["BoltzTraP2 interpolated the bands from 210 irreducible k-points. The sums over the Fermi surface are at 300 K, without spin–orbit coupling. The plasma frequency is Drude's, unscreened. All electrons are taken to have one mean free path λ, which isn't calculated. Correlations that make electrons heavier are left out.", "The remaining notes are on the crystal's structure and ground state.", "r²SCAN puts the magnetic metals Cr, Fe and Co too low in energy beside many of their compounds, so one that has been made can seem unstable, most of all where that element is among its competing phases."], "structure": {"cell": {"a": 4.964, "c": 3.535}, "sites": [["Zr", "1a", 0, 0, 0], ["Co", "3g", 0.5, 0, 0.5], ["Si", "2c", "1/3", "2/3", 0]], "relaxed_in": "r²SCAN", "starting_structure": "a calculated one from the Alexandria database"}, "values": {"plasma_frequency_eV": 4.64, "rms_fermi_velocity_1e5_m_per_s": 4.91, "resistivity_times_mean_free_path_1e-16_ohm_m2": 11.5, "lowest_plasma_frequency_eV": 2.9, "highest_plasma_frequency_eV": 6.91, "resistivity_times_mean_free_path_along_best_axis_1e-16_ohm_m2": 5.54, "resistivity_times_mean_free_path_along_worst_axis_1e-16_ohm_m2": 25.2}, "ground_state": {"method": "r²SCAN", "program": "dft", "energy_above_hull_meV_per_atom": 41, "magnetic_order": "none"}, "notes_on_the_results": {"notes": ["The plasma frequency is 2.90 eV in the ab plane and 6.91 along c, with a root mean square of 4.64. On their own k-mesh, these sums have 0.43 states per eV and atom at the Fermi level.", "The resistivity times λ is 25.2 × 10⁻¹⁶ Ω m² in the ab plane and 5.54 along c, with a harmonic mean of 11.5.", "The remaining notes are on the crystal's structure and ground state.", "Another structure of this formula, one from Alexandria in space group C2/m, lies 14 meV per atom below the crystal."]}, "run_times": {"this_property": ["r²SCAN single point with band energies, 3 runs (6 atoms, 704 k-points): from 14 s (bands at 98 k-points) to 15 s (bands at 320 k-points) on 4 vCPUs (Intel Xeon), summing to 44 s.", "BoltzTraP2, band interpolation and Boltzmann transport, 2 runs (6 atoms, 4 bands): 4 s (98 irreducible k-points) and 7 s (210 irreducible k-points) on 4 vCPUs (Intel Xeon).", "Together these used 3.7 vCPU-minutes."]}}